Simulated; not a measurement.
{"formula": "La3Ag2Ga4", "space_group": "C2/m", "property": "plasma frequency and Fermi velocity", "method": {"name": "r²SCAN", "program": "The DFT code and BoltzTraP2 26.3.1", "known_error": "In our tests on 28 metals, its plasma frequencies missed the measured ones by 13% in the median and were mostly too high, most of all in the magnets Fe and FeSn, at 1.7 and 2.6 times the measured."}, "notes": ["BoltzTraP2 interpolated the bands from 746 irreducible k-points. The sums over the Fermi surface are at 300 K, without spin–orbit coupling. The plasma frequency is Drude's, unscreened. All electrons are taken to have one mean free path λ, which isn't calculated. Correlations that make electrons heavier are left out."], "values": {"plasma_frequency_eV": 2.5, "rms_fermi_velocity_1e5_m_per_s": 3.26, "resistivity_times_mean_free_path_1e-16_ohm_m2": 27.6, "lowest_plasma_frequency_eV": 2.25, "highest_plasma_frequency_eV": 2.79, "resistivity_times_mean_free_path_along_best_axis_1e-16_ohm_m2": 20.9, "resistivity_times_mean_free_path_along_worst_axis_1e-16_ohm_m2": 35.7}, "structure": {"cell": {"a": 11.266, "b": 4.642, "c": 8.784, "beta": 111.32}, "sites": [["La", "2a", 0, 0, 0], ["La", "4i", 0.3278, 0, 0.3419], ["Ag", "4i", 0.3995, 0, 0.7304], ["Ga", "4i", 0.0275, 0, 0.3665], ["Ga", "4i", 0.2579, 0, 0.9236]], "relaxed_in": "r²SCAN", "starting_structure": "a calculated one from the Alexandria database"}, "ground_state": {"method": "r²SCAN", "program": "dft", "energy_above_hull_meV_per_atom": 42, "magnetic_order": "none"}, "notes_on_the_results": {"notes": ["The plasma frequency is 2.79 eV at 8° from the normal to the bc plane, 2.43 at 8° from c and 2.25 along b, with a root mean square of 2.50. On their own k-mesh, these sums have 0.54 states per eV and atom at the Fermi level.", "The resistivity times λ is 20.9 × 10⁻¹⁶ Ω m² at 7° from the normal to the bc plane, 30.6 at 7° from c and 35.7 along b, with a harmonic mean of 27.6."]}, "run_times": {"this_property": ["r²SCAN single point with band energies, 5 runs (9 atoms, 240 k-points): from 13 s (bands at 113 k-points) to 31 s (bands at 746 k-points) on 16 vCPUs (AMD EPYC), summing to 1.8 min.", "BoltzTraP2, band interpolation and Boltzmann transport, 3 runs (9 atoms, 6 bands): from 3 s (113 irreducible k-points) to 4 s (746 irreducible k-points) on 4 vCPUs (AMD EPYC), summing to 10 s.", "Together these used 30 vCPU-minutes."]}}